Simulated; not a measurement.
{"step": "Al(C2H5)2* + TiCl4* → Al(C2H5)2Cl* + TiCl3*", "face": "Al₃Ti(110)", "about": "Part of a network of reactions for the thermal atomic layer deposition of Al3Ti on itself. The slab was cut from the crystal at rev-vdW-DF2's lattice (a = 3.833, c = 8.610 Å), and is 8.1 Å thick, with its lowest 57% of atoms held and Al outermost. In rev-vdW-DF2 it had the lowest surface energy of 23 endings of 9 low-index faces that aren't polar, each in its smallest cell, at chemical potentials midway between those of the film's equilibria with its two neighbouring solids. In rev-vdW-DF2's tests of this slab with Cl, CO and an adatom, a finer k-mesh than the energies' moved an energy of adsorption by up to 0.03 eV (1.9%), a wider cell (where the site was the same) by 0.007 eV (0.5%), and more held layers by 0.07 eV (4.5%), where the percentages are of those energies' mean size.", "method": "Plane-wave PAW DFT in our DFT code. rev-vdW-DF2 made the structures and vibrations, from starts that learned potentials proposed, and r²SCAN+rVV10, optB88-vdW and RPBE are single points on those structures. optB88-vdW is close kin to rev-vdW-DF2, so their agreement shows little, and RPBE has no dispersion, so it binds large fragments too weakly. A star marks what is adsorbed. Each fragment is alone in its cell on a clean face, where a film that grows is crowded and rough. Energies are electronic, with no zero-point energy unless they say so. The slab is Al88Ti24, with its lowest 64 atoms held, in a cell of 1.87 nm² by 25 Å, with a dipole correction. Its k-mesh is 2×2 shifted for structures and 2×2 shifted for energies, which are extrapolated from a Gaussian smearing of 0.2 eV. Each energy had a search for lower electronic states. rev-vdW-DF2's also tested for a magnet, and the other methods have spin only where it found one. Wavenumbers are with the slab held still, so by the reduced mass the stretch of a bond to one of its atoms is too low, by up to about half where that atom is much the lighter. Reactants and products are each at their lowest found, and apart, from runs that aren't among those timed here. For a metal complex that any cycle doses, a whole silane, H2, O2, O3 and N2O, that is only among the forms in which it lands from the gas. Atoms count as bonded within 1.22 times the sum of their covalent radii plus 0.1 Å, and hollows of different stacking aren't told apart.", "search": "The learned potential PET-MAD began 18 scans and 40 guesses with the bonds half made, and refined the lowest, which it also tried at 24 other places. Another learned potential climbed from 32 copies of the lowest tops. DFT tried 2 of the lowest paths, and a lower one may exist. Moves between sites and conformers are taken to be faster than the step. One calculator jumped between all these structures, which is the likely cause of any warning on its trajectory's energy.", "known_errors": ["Against 15 barriers of small molecules on Ru, Rh, Ir and NiAl, derived from measurements (three are those of functionals that match molecular beams, one of them RPBE), the mean absolute error was 0.41 eV (46% of the mean size) in rev-vdW-DF2, 0.50 (55%) in r²SCAN+rVV10, 0.35 (39%) in optB88-vdW and 0.16 (18%) in RPBE. On average rev-vdW-DF2 put the 7 from the gas 0.56 eV (77%) too low, the 5 splittings on the surface 0.29 eV (31%) too low and the 3 recombinations 0.28 eV (22%) too high. In rev-vdW-DF2, 29 differences between them of over 0.2 eV (0.87 on average) were 58% off, and 86% had the right sign. So rev-vdW-DF2 missed our pass mark (0.2 eV and 25%, with differences under 50% off and 85% right in sign). RPBE met it. Trends between faces are barely tested. No measured case had a halogen, a precursor or a large ligand, or was on Mo or a silicide.", "In all 26 whole reactions that were checked against tabulated enthalpies (of metal halides, carbonyls and RuO₄), all four methods put the way from the gaseous precursor to the film too far uphill, by a mean 1.6 to 1.9 eV a molecule (47% to 57% of the mean size). Their spread doesn't show this error, and how it's shared among the steps is unknown.", "A random 162 steps were searched again on PET-MAD alone, about three times as hard and from another seed. In rev-vdW-DF2 its top was over 0.1 eV lower (about 14% of a typical barrier) in 24, and that much higher in 11. Only 10 of the lower ones were converged saddles that lead to the products, and those were at most 0.5 eV lower.", "As a test of the program alone, VASP made r²SCAN+rVV10 single points on the same structures for 1099 steps of smaller fragments without spin. Its barriers differed from our DFT code's by a mean 0.004 eV (0.6% of their mean size), and by at most 0.03."], "outcome": "The top is a saddle that was converged on DFT's forces, with a negative curvature along its mode. DFT relaxations from its two sides gave the structures before and after it. Those could stop at 0.05 eV/Å, so either may be a shelf and no true minimum.", "top_above_the_reactants_eV": {"rev-vdW-DF2": 0.52, "r²SCAN+rVV10": 0.53, "optB88-vdW": 0.5, "RPBE": 0.64, "range": "0.14 eV, 26% of their mean size (0.03 eV without RPBE)"}, "reaction_energy_eV": {"rev-vdW-DF2": 0.39, "r²SCAN+rVV10": 0.31, "optB88-vdW": 0.37, "RPBE": 0.32, "range": "0.08 eV, 23% of their mean size (0.08 eV without RPBE)", "signs": "agree"}, "rates": {"about": "By transition-state theory, at kT/h over the highest in free energy of the top and the two sides, with no tunnelling, diffusion or count of equivalent paths. Where two fragments meet, a constant is per site, and is to be multiplied by both coverages. The adsorbate's atoms vibrate harmonically on a rigid slab, with imaginary modes and those under 50 cm⁻¹ raised to that, which understates the entropy of what is loosely bound.", "°C": [200, 300, 400], "forward": {"rev-vdW-DF2_zero_point_change_to_the_top_eV": -0.02, "rev-vdW-DF2_prefactor_over_the_top_at_300_°C_per_s": "4.1e+12", "log10_rate_constant_per_s": {"rev-vdW-DF2": [7.3, 8.2, 8.9], "r²SCAN+rVV10": [7.1, 8.1, 8.8], "optB88-vdW": [7.4, 8.4, 9.0], "RPBE": [6.0, 7.2, 8.0], "range": [1.4, 1.2, 1.0], "range_without_RPBE": [0.3, 0.3, 0.2]}}, "backward": {"rev-vdW-DF2_zero_point_change_to_the_top_eV": 0.0, "rev-vdW-DF2_prefactor_over_the_top_at_300_°C_per_s": "1.1e+12", "log10_rate_constant_per_s": {"rev-vdW-DF2": [10.7, 11.0, 11.1], "r²SCAN+rVV10": [9.8, 10.2, 10.5], "optB88-vdW": [10.7, 10.9, 11.1], "RPBE": [8.7, 9.3, 9.7], "range": [2.0, 1.7, 1.4], "range_without_RPBE": [0.9, 0.8, 0.6]}}}, "in_rev-vdW-DF2": {"apart": {"Al(C2H5)2*": "Al to 4 Al and 1 Ti", "TiCl4*": "Ti to 4 Al and 1 Ti; Cl to 1 Al (×4)", "Al(C2H5)2Cl*": "Al to 2 Al and 1 Ti; Cl to 1 Al", "TiCl3*": "Ti to 4 Al and 1 Ti; Cl to 1 Al (×3)"}, "along_the_path": {"before": {"eV_against_the_top_on_the_structures_mesh": -0.51, "parting_Ti16–Cl18_Å": 2.41, "forming_Al1–Cl18_Å": 3.23, "bonded": "Al to 4 Al and 1 Ti; Ti to 4 Al and 1 Ti; Cl to 1 Al (×4)"}, "top": {"eV_against_the_top_on_the_structures_mesh": 0.0, "parting_Ti16–Cl18_Å": 3.5, "forming_Al1–Cl18_Å": 2.58, "bonded": "Al to 4 Al and 1 Ti; Ti to 4 Al and 1 Ti; Cl to 1 Al (×3); Cl to 2 Al"}, "after": {"eV_against_the_top_on_the_structures_mesh": -0.15, "parting_Ti16–Cl18_Å": 4.68, "forming_Al1–Cl18_Å": 2.44, "bonded": "Al to 2 Al and 1 Ti; Ti to 4 Al and 1 Ti; Cl to 1 Al (×4)"}}, "at_the_top": {"bonds_to_the_slab_Å": {"Al1–Ti(s)": [2.98], "Al1–Al(s)": [3.03, 3.06, 3.12, 3.13], "Ti16–Ti(s)": [2.69], "Ti16–Al(s)": [2.91, 2.92, 3.0, 3.06], "Cl17–Al(s)": [2.44], "Cl18–Al(s)": [2.51, 2.76], "Cl19–Al(s)": [2.39], "Cl20–Al(s)": [2.4]}, "own_bonds_Å": {"Al1–C2": 2.01, "C2–C5": 1.54, "Al1–C9": 2.01, "C9–C12": 1.54, "Ti16–Cl17": 2.35, "Al1–Cl18": 2.58, "Ti16–Cl19": 2.4, "Ti16–Cl20": 2.39}, "bader_charge_e": -1.74, "bader_charges_e": {"Al1": 1.63, "C2": -0.65, "C5": 0.03, "C9": -0.65, "C12": 0.02, "Ti16": 1.17, "Cl17": -0.73, "Cl18": -0.85, "Cl19": -0.74, "Cl20": -0.75}, "work_function_eV": {"clean": 4.31, "with_it": 4.56}, "d_band_centre_of_the_bonded_atoms_when_clean_eV": 1.23, "moment_of_the_cell_μB": 0.19, "largest_move_of_a_slab_atom_Å": 0.11, "wavenumbers_cm-1": "61i 48 57 59 67 78 87 92 96 99 104 107 121 132 140 142 151 154 163 178 189 200 214 266 279 282 293 341 498 553 593 613 884 893 922 929 970 972 1150 1152 1203 1212 1356 1363 1377 1390 1427 1443 1446 1451 2861 2876 2903 2912 2924 2935 2942 2974 2982 2994", "structure_Å": "Al1 0.00 0.00 1.72; C2 1.61 -0.69 2.72; H3 2.33 0.15 2.78; H4 2.13 -1.48 2.16; C5 1.28 -1.17 4.14; H6 0.74 -0.41 4.72; H7 2.20 -1.42 4.71; H8 0.65 -2.07 4.12; C9 -0.98 1.36 2.82; H10 -1.80 1.85 2.27; H11 -1.47 0.79 3.63; C12 -0.04 2.41 3.44; H13 0.75 1.95 4.05; H14 0.48 3.02 2.67; H15 -0.58 3.13 4.08; Ti16 -4.92 -1.72 1.48; Cl17 -4.48 -3.86 2.35; Cl18 -1.51 -2.03 2.23; Cl19 -7.15 -1.81 2.35; Cl20 -4.57 0.44 2.45; Ti(s) -0.09 0.01 -1.26; Al(s) 2.31 0.87 -0.04; Al(s) -2.44 -0.81 -0.07; Al(s) -0.35 -2.55 0.07; Al(s) 0.18 2.57 -0.04; Ti(s) -4.88 -1.67 -1.20; Al(s) -7.33 -2.50 0.06; Al(s) -5.13 -4.25 0.04; Al(s) -4.61 0.92 0.10"}}, "notes": ["Whatever has over nine atoms other than H is in a wider cell than the rest. Each energy is taken against its own cell's clean slab."], "doubts": ["Some of these results are doubtful; see the notes after them."], "notes_on_the_results": {"doubts": ["TiCl3* has a moment in r²SCAN+rVV10 that differs from rev-vdW-DF2's by over 2 μB, so that energy may include the slab's own magnetism.", "The top has a moment in r²SCAN+rVV10 that differs from rev-vdW-DF2's by over 2 μB, so that energy may include the slab's own magnetism."]}, "run_times": ["a search for a fragment's poses with the learned potential PET-MAD (127 atoms): 1,455 s on 16 vCPUs (Intel Xeon).", "a search for a step's saddles with the learned potential PET-MAD (132 atoms): 2,697 s on 16 vCPUs (AMD EPYC).", "rev-vdW-DF2 search for a saddle and its ends in our DFT code, with the learned potential PET-MAD choosing the steps (132 atoms): 1,394 s on 16 vCPUs (AMD EPYC).", "rev-vdW-DF2 relaxation of a slab in our DFT code (112 atoms): 39 s on 16 vCPUs (AMD EPYC).", "rev-vdW-DF2 single point on a slab in our DFT code, with a search for lower electronic states, 3 runs (112 to 132 atoms): 31 to 287 s each on 16 vCPUs (AMD EPYC).", "r²SCAN+rVV10 single point on a slab in our DFT code, with a search for lower electronic states, 2 runs (112 to 132 atoms): 267 to 909 s each on 16 vCPUs (AMD EPYC, Intel Xeon).", "optB88-vdW single point on a slab in our DFT code, with a search for lower electronic states, 2 runs (112 to 132 atoms): 34 to 418 s each on 16 vCPUs (AMD EPYC, Intel Xeon).", "RPBE single point on a slab in our DFT code, with a search for lower electronic states, 2 runs (112 to 132 atoms): 22 to 300 s each on 16 vCPUs (AMD EPYC, Intel Xeon).", "searches for saddles and their ends with a learned potential, and not DFT (132 atoms): 44 s on one shared H100.", "rev-vdW-DF2 force constants of an adsorbate by finite differences in our DFT code, 4 runs (132 atoms): 914 to 1,468 s each on 16 vCPUs (AMD EPYC, Intel Xeon)."]}